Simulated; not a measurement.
{"formula": "Cu3AsS3", "space_group": "C2/c", "property": "effective masses", "method": {"name": "r²SCAN without spin–orbit coupling or phonons, as the bare bands' conductivity masses, averaged over each edge's carriers at 300 K", "program": "The DFT code and BoltzTraP2 26.3.1"}, "notes": ["A carrier's mass is the harmonic mean over directions.", "The distance to the next band is the least at one k-point, among the states within 0.1 eV of the edge.", "Coordinates of k are in the reciprocal axes of the conventional cell.", "The remaining notes are on the crystal's structure and ground state.", "r²SCAN puts Cu's and Ag's filled d levels too high, so such a compound's gap is typically 0.6 to 1.1 eV too narrow, and can close."], "caution": "Some of these results are doubtful; see the notes after them.", "structure": {"cell": {"a": 11.454, "b": 6.067, "c": 15.044, "beta": 108.65}, "sites": [["Cu", "8f", 0.0656, 0.1027, 0.4391], ["Cu", "8f", 0.1114, 0.0098, 0.7031], ["Cu", "8f", 0.1354, 0.4986, 0.8889], ["As", "8f", 0.1673, 0.4677, 0.067], ["S", "8f", 0.0604, 0.3551, 0.1641], ["S", "8f", 0.1367, 0.1338, 0.8476], ["S", "8f", 0.1761, 0.1528, 0.5902]], "relaxed_in": "r²SCAN", "starting_structure": "a guess, made by putting other elements into another crystal's structure, and relaxing or resizing it with learned potentials"}, "values": {"electron_mass_mₑ": 0.63, "electron_masses_by_direction_mₑ": {"at 19° from c": 0.41, "along b": 0.62, "at 19° from the normal to the bc plane": 1.5}, "electron_density_of_states_mass_mₑ": 1.1, "effective_density_of_conduction_states_at_300_K_per_cm3": 2.7e+19, "conduction_bottom_at": "near k = (0, 0.62, 0)", "distance_to_the_next_conduction_band_eV": 0.17, "hole_mass_mₑ": 1.3, "hole_masses_by_direction_mₑ": {"along b": 0.77, "at 4° from the normal to the bc plane": 1.3, "at 4° from c": 3.6}, "hole_density_of_states_mass_mₑ": 1.8, "effective_density_of_valence_states_at_300_K_per_cm3": 6.2e+19, "valence_top_at": "near k = (0.09, 0, −0.35)", "distance_to_the_next_valence_band_eV": 0.0}, "ground_state": {"method": "r²SCAN", "program": "dft", "energy_above_hull_meV_per_atom": 57, "magnetic_order": "none"}, "notes_on_the_results": {"notes": ["The gap of these bands, 1.04 eV, is well under HSE06's with spin–orbit coupling, 1.80, so their edges may be other states than the real ones, or have other shapes.", "The remaining notes are on the crystal's structure and ground state.", "Another structure of this formula, one from the Materials Project in space group I-43m, lies 6 meV per atom below the crystal."], "on_the_method": {"known_error": "These bands' gap is far from HSE06's, which our tests don't cover, and a light band's mass can then be off by a factor of two or more."}}, "run_times": {"this_property": ["r²SCAN single point with band energies, 6 runs (28 atoms, 24 k-points): from 35 s (bands at 40 k-points) to 4.9 min (bands at 320 k-points) on 16 vCPUs (Intel Xeon), summing to 13 min.", "r²SCAN single point with band energies (28 atoms, 24 k-points, bands at 2 k-points): 31 s on 4 vCPUs (Intel Xeon).", "BoltzTraP2, band interpolation and Boltzmann transport (28 atoms, 9 bands, 620 irreducible k-points): 15 s on 4 vCPUs (Intel Xeon).", "Together these used 3.6 vCPU-hours."]}}